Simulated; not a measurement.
{"formula": "Na2Tl3PuO6", "space_group": "C2/m", "property": "magnetic ordering temperature, exchange couplings and magnons", "method": {"name": "r²SCAN+U (U = 1 eV on Pu) fit to collinear orders' energies, with a classical Monte Carlo", "program": "The DFT code and UppASD 6.0.2", "known_error": "Our tests had too few crystals with such spins to give its error."}, "notes": ["The couplings are from the energies of collinear orders, with the relaxed crystal held. 10 runs were made, in cells of up to 24 atoms. The k-meshes have 24 to 36 points.", "The Curie–Weiss temperature is much rougher than an ordering temperature, and can have the wrong sign where couplings compete.", "With the same couplings, quantum spins S would have mean-field and Curie–Weiss temperatures (S + 1)/S times as large as these classical ones.", "With a U the couplings and magnons may still be too strong. Classical spins order too low, which can hide that in the temperature.", "The remaining notes are on the crystal's structure and ground state.", "With spin–orbit coupling a gap in r²SCAN+U is usually too narrow, so it needn't be nearer the real one than the gap without.", "r²SCAN+U can choose the wrong magnetic order, or give one to a crystal that really has none."], "caution": "The crystal's structure or ground state is in some doubt; see the notes after the results.", "values": {"neel_temperature_K": null}, "structure": {"cell": {"a": 6.059, "b": 10.489, "c": 6.479, "beta": 105.47}, "sites": [["Na", "4g", 0, 0.1674, 0], ["Tl", "2c", 0, 0, 0.5], ["Tl", "4h", 0, 0.3311, 0.5], ["Pu", "2b", 0, 0.5, 0], ["O", "4i", 0.299, 0, 0.2238], ["O", "8j", 0.1977, 0.3665, 0.1653]], "relaxed_in": "r²SCAN+U (U = 1 eV on Pu)", "starting_structure": "a calculated one from the Alexandria database"}, "ground_state": {"method": "r²SCAN+U", "program": "dft", "energy_above_hull_meV_per_atom": 108, "magnetic_order": "antiferromagnetic"}, "notes_on_the_results": {"notes": ["Because of the f moments of Pu, none of the figures below is given as a value.", "They are fitted to E = −Σ J e·e over pairs of unit vectors, so a positive J favours parallel spins. There are 5 couplings, out to 8.3 Å, which take in those of longer bonds. They have as many terms as there are energies, so nothing tests the fit. The spins are Pu 1.0 μB, as their shares of the net moment when all are parallel. Spin–orbit coupling is left out, and the functional describes the f moments of Pu badly, so what follows may be far from the truth.", "The chief couplings in meV, each with the first atom's number of such neighbours and how their spins lie: Pu–Pu +0.06 (2 at 6.06 Å, parallel), 0.00 (4 at 6.06 Å, parallel), −0.16 (2 at 6.48 Å, opposed), −0.61 (2 at 7.60 Å, opposed), −0.14 (4 at 8.26 Å, opposed).", "All of one atom's couplings add up to: Pu +2.23 meV. In such a sum each counts as positive where it favours this order. In the model, parallel spins lie 2.1 meV per spin above this order, with the structure held.", "In the model this order is stable against every small turn, so no spiral, canting or other order lies lower.", "In a classical Monte Carlo (UppASD) it orders at 6.2 K, against 8.6 K in mean field. The Curie–Weiss temperature is −7.8 K for these classical spins.", "Magnons, by UppASD's linear spin-wave theory without anisotropy: their band is 4.7 meV wide, and long waves travel at 4.4 km/s in the fastest direction and 1.6 in the slowest.", "The remaining notes are on the crystal's structure and ground state.", "The ground state's moments on plutonium are the spins alone, without the orbital moments that spin–orbit coupling brings. The real moments on plutonium, and their order, may be quite different, or they may vanish."]}, "run_times": {"this_property": ["r²SCAN+U single point, 10 runs (24 atoms, spin-polarised): from 13 s to 93 s (both of those: 32 k-points) on 16 vCPUs, summing to 5.4 min.", "UppASD, classical Heisenberg Monte Carlo temperature scan with the model's ground state and spin waves (2 spins and 14 couplings per cell, supercells of some thousands of spins): 23 s on 16 vCPUs (AMD EPYC).", "Together these used 92 vCPU-minutes."]}}